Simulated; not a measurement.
{"step": "SiH2* → SiH* + H*", "face": "TaSi₂(10-12)", "about": "Part of a network of reactions for the thermal atomic layer deposition of TaSi2 on itself. The slab was cut from the crystal at rev-vdW-DF2's lattice (a = 4.800, c = 6.586 Å), and is 7.6 Å thick, with its lowest 52% of atoms held and Si outermost. In rev-vdW-DF2 it had the lowest surface energy of 24 endings of 6 low-index faces that aren't polar, each in its smallest cell, at chemical potentials midway between those of the film's equilibria with its two neighbouring solids. In rev-vdW-DF2's tests of this slab with Cl, CO and an adatom, a finer k-mesh than the energies' moved an energy of adsorption by up to 0.009 eV (0.6%), a wider cell (where the site was the same) by 0.01 eV (0.7%), and more held layers by 0.06 eV (3.8%), where the percentages are of those energies' mean size.", "method": "Plane-wave PAW DFT in our DFT code. rev-vdW-DF2 made the structures and vibrations, from starts that learned potentials proposed, and r²SCAN+rVV10, optB88-vdW and RPBE are single points on those structures. optB88-vdW is close kin to rev-vdW-DF2, so their agreement shows little, and RPBE has no dispersion, so it binds large fragments too weakly. A star marks what is adsorbed. Each fragment is alone in its cell on a clean face, where a film that grows is crowded and rough. Energies are electronic, with no zero-point energy unless they say so. The slab is Ta27Si60, with its lowest 45 atoms held, in a cell of 1.53 nm² by 22.5 Å, with a dipole correction. Its k-mesh is 2×2 shifted for structures and 3×3 shifted for energies, which are extrapolated from a Gaussian smearing of 0.2 eV. Each energy had a search for lower electronic states. rev-vdW-DF2's also tested for a magnet, and the other methods have spin only where it found one. Wavenumbers are with the slab held still, so by the reduced mass the stretch of a bond to one of its atoms is too low, by up to about half where that atom is much the lighter. Reactants and products are each at their lowest found, and apart, from runs that aren't among those timed here. Atoms count as bonded within 1.22 times the sum of their covalent radii plus 0.1 Å, and hollows of different stacking aren't told apart.", "search": "The learned potential PET-MAD began 18 scans and 40 guesses with the bonds half made, and refined the lowest, which it also tried at 24 other places. Another learned potential climbed from 32 copies of the lowest tops. DFT tried 2 of the lowest paths, and a lower one may exist. Moves between sites and conformers are taken to be faster than the step. One calculator jumped between all these structures, which is the likely cause of any warning on its trajectory's energy.", "known_errors": ["Against 15 barriers of small molecules on Ru, Rh, Ir and NiAl, derived from measurements (three are those of functionals that match molecular beams, one of them RPBE), the mean absolute error was 0.41 eV (46% of the mean size) in rev-vdW-DF2, 0.50 (55%) in r²SCAN+rVV10, 0.35 (39%) in optB88-vdW and 0.16 (18%) in RPBE. On average rev-vdW-DF2 put the 7 from the gas 0.56 eV (77%) too low, the 5 splittings on the surface 0.29 eV (31%) too low and the 3 recombinations 0.28 eV (22%) too high. In rev-vdW-DF2, 29 differences between them of over 0.2 eV (0.87 on average) were 58% off, and 86% had the right sign. So rev-vdW-DF2 missed our pass mark (0.2 eV and 25%, with differences under 50% off and 85% right in sign). RPBE met it. Trends between faces are barely tested. No measured case had a halogen, a precursor or a large ligand, or was on Mo or a silicide.", "A random 162 steps were searched again on PET-MAD alone, about three times as hard and from another seed. In rev-vdW-DF2 its top was over 0.1 eV lower (about 14% of a typical barrier) in 24, and that much higher in 11. Only 10 of the lower ones were converged saddles that lead to the products, and those were at most 0.5 eV lower.", "As a test of the program alone, VASP made r²SCAN+rVV10 single points on the same structures for 1099 steps of smaller fragments without spin. Its barriers differed from our DFT code's by a mean 0.004 eV (0.6% of their mean size), and by at most 0.03."], "outcome": "The top is a saddle that was converged on DFT's forces, with a negative curvature along its mode. DFT relaxations from its two sides gave the structures before and after it. Those could stop at 0.05 eV/Å, so either may be a shelf and no true minimum.", "top_above_the_reactants_eV": {"rev-vdW-DF2": 0.03, "r²SCAN+rVV10": 0.03, "optB88-vdW": 0.04, "RPBE": 0.03, "range": "0.01 eV, of values near zero (0.01 eV without RPBE)"}, "reaction_energy_eV": {"rev-vdW-DF2": -0.23, "r²SCAN+rVV10": -0.29, "optB88-vdW": -0.22, "RPBE": -0.21, "range": "0.08 eV, 34% of their mean size (0.07 eV without RPBE)", "signs": "agree"}, "rates": {"about": "By transition-state theory, at kT/h over the highest in free energy of the top and the two sides, with no tunnelling, diffusion or count of equivalent paths. Where two fragments meet, a constant is per site, and is to be multiplied by both coverages. The adsorbate's atoms vibrate harmonically on a rigid slab, with imaginary modes and those under 50 cm⁻¹ raised to that, which understates the entropy of what is loosely bound.", "°C": [200, 300, 400], "forward": {"rev-vdW-DF2_zero_point_change_to_the_top_eV": -0.05, "rev-vdW-DF2_prefactor_over_the_top_at_300_°C_per_s": "8.7e+12", "log10_rate_constant_per_s": {"rev-vdW-DF2": [13.0, 13.1, 13.1], "r²SCAN+rVV10": [13.0, 13.1, 13.1], "optB88-vdW": [12.9, 13.0, 13.0], "RPBE": [13.0, 13.1, 13.1], "range": [0.1, 0.1, 0.1], "range_without_RPBE": [0.1, 0.1, 0.1]}}, "backward": {"rev-vdW-DF2_zero_point_change_to_the_top_eV": -0.04, "rev-vdW-DF2_prefactor_over_the_top_at_300_°C_per_s": "8.5e+12", "log10_rate_constant_per_s": {"rev-vdW-DF2": [10.5, 11.0, 11.4], "r²SCAN+rVV10": [9.8, 10.4, 10.8], "optB88-vdW": [10.5, 11.0, 11.3], "RPBE": [10.7, 11.2, 11.5], "range": [0.9, 0.8, 0.7], "range_without_RPBE": [0.7, 0.6, 0.6]}}}, "in_rev-vdW-DF2": {"apart": {"SiH2*": "Si to 2 Si and 2 Ta; H to 1 Ta", "H*": "H to 1 Si and 1 Ta", "SiH*": "Si to 2 Si and 2 Ta"}, "along_the_path": {"before": {"eV_against_the_top_on_the_structures_mesh": -0.02, "parting_Si1–H3_Å": 1.76, "bonded": "Si to 2 Si and 2 Ta; H to 1 Ta"}, "top": {"eV_against_the_top_on_the_structures_mesh": 0.0, "parting_Si1–H3_Å": 2.0, "bonded": "Si to 2 Si and 2 Ta; H to 1 Ta"}, "after": {"eV_against_the_top_on_the_structures_mesh": -0.13, "parting_Si1–H3_Å": 2.66, "bonded": "Si to 2 Si and 2 Ta; H to 1 Si and 1 Ta"}}, "at_the_top": {"bonds_to_the_slab_Å": {"Si1–Si(s)": [2.5, 2.5], "Si1–Ta(s)": [2.6, 2.64], "H3–Ta(s)": [1.89]}, "own_bonds_Å": {"Si1–H2": 1.5}, "bader_charge_e": -0.43, "bader_charges_e": {"Si1": 0.6, "H2": -0.61, "H3": -0.42}, "work_function_eV": {"clean": 4.94, "with_it": 4.88}, "d_band_centre_of_the_bonded_atoms_when_clean_eV": 0.59, "largest_move_of_a_slab_atom_Å": 0.13, "wavenumbers_cm-1": "387i 175 240 305 499 614 684 1450 2126", "structure_Å": "Si1 0.00 0.00 0.45; H2 -0.28 -0.03 1.91; H3 0.67 -1.88 0.56; Ta(s) -1.67 -0.38 -1.56; Ta(s) 1.33 -1.55 -1.18; Si(s) -0.76 2.13 -0.62; Si(s) 2.15 0.97 -0.37"}}, "run_times": ["a search for a fragment's poses with the learned potential PET-MAD (90 atoms): 153 s on 16 vCPUs (AMD EPYC).", "a search for a step's saddles with the learned potential PET-MAD (90 atoms): 581 s on 16 vCPUs (AMD EPYC).", "rev-vdW-DF2 search for a saddle and its ends in our DFT code, with the learned potential PET-MAD choosing the steps (90 atoms): 354 s on 16 vCPUs (AMD EPYC).", "rev-vdW-DF2 relaxation of a slab in our DFT code (87 atoms): 36 s on 16 vCPUs (AMD EPYC).", "rev-vdW-DF2 single point on a slab in our DFT code, with a search for lower electronic states, 3 runs (87 to 90 atoms): 24 to 279 s each on 16 vCPUs (AMD EPYC).", "r²SCAN+rVV10 single point on a slab in our DFT code, with a search for lower electronic states, 2 runs (87 to 90 atoms): 109 to 124 s each on 16 vCPUs (AMD EPYC).", "optB88-vdW single point on a slab in our DFT code, with a search for lower electronic states, 2 runs (87 to 90 atoms): 45 to 48 s each on 16 vCPUs (AMD EPYC).", "RPBE single point on a slab in our DFT code, with a search for lower electronic states, 2 runs (87 to 90 atoms): 39 to 46 s each on 16 vCPUs (AMD EPYC).", "searches for saddles and their ends with a learned potential, and not DFT (90 atoms): 24 s on one shared H100.", "rev-vdW-DF2 force constants of an adsorbate by finite differences in our DFT code (90 atoms): 240 s on 16 vCPUs (AMD EPYC)."]}